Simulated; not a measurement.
{"formula": "CaMgNiH4", "space_group": "P2_13", "property": "band gap", "method": {"name": "HSE06, without phonons or spin–orbit coupling, but for the values that name the coupling", "program": "dft", "known_error": "In our tests on eight compounds of Cr, Fe, Co or Ni without moments, HSE06's gap was always wider than the measured one, by 0.5 to 2.3 eV, about as much as it lay above plain r²SCAN's."}, "notes": ["HSE06's band edges were sought on its k-mesh, at points where the ground state's bands lie at or near their edges, and where its own levels pointed to a narrower gap. So a place that symmetry doesn't fix is usually taken from those bands, and is only rough.", "Coordinates of k are in the reciprocal axes of the conventional cell."], "values": {"band_gap_eV": 2.86, "gap_type": "indirect", "valence_top_at": "M", "conduction_bottom_at": "near k = (0.27, 0, 0)", "least_direct_gap_eV": 2.99, "least_direct_gap_at": "near k = (0.27, 0.2, 0)", "band_gap_with_spin_orbit_eV": 2.85}, "structure": {"cell": {"a": 6.697}, "sites": [["Ca", "4a", 0.3212, 0.3212, 0.3212], ["Mg", "4a", 0.6643, 0.6643, 0.6643], ["Ni", "4a", 0.0461, 0.0461, 0.0461], ["H", "4a", 0.9103, 0.9103, 0.9103], ["H", "12b", 0.0483, 0.561, 0.2407]], "relaxed_in": "r²SCAN", "starting_structure": "a calculated one from the Materials Project"}, "ground_state": {"method": "r²SCAN", "program": "dft", "energy_above_hull_meV_per_atom": 0, "band_gap_eV": 2.17, "magnetic_order": "none"}, "notes_on_the_results": {"notes": ["The gap with spin–orbit coupling is HSE06's, less the 0.01 eV that the coupling takes from the gap in r²SCAN on this structure."]}, "run_times": {"this_property": ["HSE06 single point with band energies (28 atoms, 32 k-points, bands at 3 k-points): 32 s on 16 vCPUs (AMD EPYC).", "r²SCAN+SOC single point with band energies (28 atoms, 32 k-points, with a search for the band edges over many further k-points): 52 s on 16 vCPUs (AMD EPYC).", "Together these used 22 vCPU-minutes.", "Of these, the runs added for a study of the band edges with spin–orbit coupling (methods run: r²SCAN+SOC) used 14 vCPU-minutes.", "A calculation may also rest on runs that weren't added for it."]}}